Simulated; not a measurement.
{"formula": "Ba2PdZn2", "space_group": "C2/m", "property": "optical response and colour of a metal", "method": {"name": "r²SCAN", "program": "dft", "known_error": "In our tests on 21 metals, its reflectance near 633 nm missed the measured one by 4 percentage points in the median, but by 19 to 28 in copper, TiN and AuAl₂, and in an earlier test by 38 in VN."}, "notes": ["The spectrum is that of independent particles, without local fields or spin–orbit coupling. The free electrons' damping isn't calculated, but taken as 0.1 eV. The transitions between bands are smeared by 0.1 eV, and their lifetimes, which would smooth peaks and dips, are left out.", "A reflectance is a flat surface's at normal incidence, and the colour is that of its mirror reflection in daylight. They and ε are means over polarisations. The film is free-standing and has that mean ε, and the sunlight is AM1.5G. The sphere is far smaller than the wavelength, and a value for a range is a mean over photon energy.", "The lowest plasmon is taken as the first energy at which ε₁ rises through zero with an ε₂ under 2, or under 5 if that zero is sharp. The strongest peak of energy loss can lie far higher."], "structure": {"cell": {"a": 12.123, "b": 4.428, "c": 12.264, "beta": 113.3}, "sites": [["Ba", "4i", 0.0889, 0, 0.3889], ["Ba", "4i", 0.2992, 0, 0.8654], ["Pd", "4i", 0.4274, 0, 0.1807], ["Zn", "4i", 0.0364, 0, 0.9099], ["Zn", "4i", 0.3742, 0, 0.3657]], "relaxed_in": "r²SCAN", "starting_structure": "a calculated one from the Alexandria database"}, "values": {"unscreened_plasma_energy_of_free_electrons_eV": 2.87, "least_unscreened_plasma_energy_over_polarisations_eV": 2.56, "polarisation_of_plasmon_and_onset": "in the direction in which the crystal conducts best", "lowest_plasmon_eV": 7.06, "interband_onset_eV": null, "reflectance_percent": {"450 nm": 46, "550 nm": 58, "633 nm": 64, "650 nm": 64}, "permittivity_at_633_nm": {"ε1": -9.1, "ε2": 11}, "interband_ε2": {"0.5 eV": 71, "0.75 eV": 44, "1 eV": 33, "1.25 eV": 23, "1.5 eV": 21, "2 eV": 10, "3 eV": 6.0, "5 eV": 3.0}, "plasmonic_quality_−ε1/ε2_at_633_nm": 0.82, "colour_CIELAB": {"L*": 81, "a*": 1, "b*": 11, "C*": 12}, "sunlight_absorbed_by_an_opaque_piece_percent": 39, "daylight_through_a_10_nm_film_percent": 43, "width_of_hyperbolic_range_eV": 0.0, "absorption_of_a_small_sphere_in_water_um2_per_um3": {"400 to 700 nm": 33, "700 to 1350 nm": 6.3}, "mean_interband_ε2_from_800_to_2500_nm": 35}, "ground_state": {"method": "r²SCAN", "program": "dft", "energy_above_hull_meV_per_atom": 30, "magnetic_order": "none"}, "notes_on_the_results": {"notes": ["The free electrons' plasma energy is 2.87 eV (3.2 at 48° from c, 2.8 along b and 2.6 at 24° from a). The plasmon is given for light polarised in the direction in which the crystal conducts best. That polarisation's ε₁ first rises through zero at 3.21 eV, but with an ε₂ of 5.5 that is too damped to count as a plasmon. The lowest zero that is sharp, or has little loss, is the plasmon at 7.06 eV.", "For light polarised in the direction in which the crystal conducts best, the ε₂ of the transitions between bands is already over 1 at 0.3 eV, the lowest energy that is looked at, so no onset is given. A clear window, in which it stays under 1 just above the plasmon, is looked for only where the plasmon lies under 5 eV.", "At 633 nm, by axis, ε is −12 + 15i along b, −11 + 10i at 12° from c and −4.7 + 8.4i at 36° from a. Depending on the polarisation, the reflectance runs from 55 to 69%, a contrast of 13 points by the unrounded values.", "Between 0.5 and 5 eV, a small sphere of it in water absorbs with its most prominent peak at 4.52 eV, where its cross-section for each volume is 108 μm² per μm³ and ε is −2.2 + 3.1i for the polarisation that absorbs most. The sphere's plasmon needs ε₁ near −3.5 and a small ε₂.", "From 5.42 eV to 5.91 eV, ε₁ is negative for one polarisation and positive for another, and that is the widest of several such stretches. But to count as hyperbolic it has to be larger in size than ε₂ in both, and no such range is 0.05 eV wide. Within that stretch it comes nearest at 5.64 eV, where ε is −0.89 + 2.2i at 18° from c and 0.70 + 3.4i at 42° from a."]}, "run_times": {"this_property": ["r²SCAN single point with independent-particle optics (10 atoms, 240 k-points, 176 bands, k·p interpolation between the k-points): 79 s on 16 vCPUs (AMD EPYC)."]}}